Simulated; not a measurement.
{"formula": "Hf3Cu2Al7", "space_group": "R-3m", "property": "Bader charges", "method": {"name": "r²SCAN, with Bader's analysis of the density", "program": "our DFT code", "known_error": "In our tests on over 100 crystals, our DFT code's and VASP's mean charges of an element differed by 0.01 e in the median, and by about 0.3 e at most, in perchlorates, where our DFT code's match a calculation with all the electrons."}, "notes": ["Sites are numbered by element in the order of the structure's list, and are given only where an element's atoms differ by 0.05 e or more.", "A Bader charge is not an oxidation state: in a salt it's usually smaller, and in an alloy it also counts how the atoms share the space.", "Our own script averages the atoms' charges, and gives any maximum of the density on a bond between two like atoms of a non-metal or metalloid to those atoms.", "Electrons between the atoms, as in an electride, count as an atom's unless the density has a maximum there.", "The values leave out spin–orbit coupling."], "values": {"mean_charges_e": {"Hf": 1.09, "Cu": -2.68, "Al": 0.3}, "charges_of_unlike_sites_e": {"Hf1": 1.38, "Hf2": 0.95, "Al1": -0.23, "Al2": 0.38}, "mean_basin_volumes_Å3": {"Hf": 17.2, "Cu": 23.3, "Al": 13.5}}, "structure": {"cell": {"a": 5.24, "c": 24.296}, "sites": [["Hf", "3a", 0, 0, 0], ["Hf", "6c", 0, 0, 0.1431], ["Cu", "6c", 0, 0, 0.3343], ["Al", "3b", 0, 0, 0.5], ["Al", "18h", 0.1638, 0.8362, 0.253]], "relaxed_in": "r²SCAN", "starting_structure": "a calculated one from the Alexandria database"}, "ground_state": {"method": "r²SCAN", "program": "our DFT code", "energy_above_hull_meV_per_atom": 55, "magnetic_order": "none"}, "run_times": {"this_property": ["Our DFT code, r²SCAN single point with Bader charges (12 atoms, 500 k-points): 53 s on 4 vCPUs (AMD EPYC)."]}}